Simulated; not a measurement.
{"material": "amorphous Ga₀.₉Zr₀.₁O₁.₅₅ on monolayer WS₂", "family": "amorphous insulators on monolayer channels", "design": {"channel": "WS2", "host": "Ga", "guest": "Zr", "share": 0.1, "nitrogen": 0}, "what": "one cell of amorphous Ga₀.₉Zr₀.₁O₁.₅₅", "formula": "Ga42Zr5O73", "method": "Quenched from the melt with the learned potential PET-MAD, which also gave the vibrations, and relaxed with its cell in r²SCAN (our DFT code). The gap with vibrations is from one snapshot, so its difference from the gap at rest is noisy. A gap is at Γ. It passes over one filled level for every 20 anions, and up to as many empty ones that are spread over fewer than ten atoms. The optical permittivity is from r²SCAN in VASP.", "check_against_measurements": {"summary": "This method failed its check, against 20 barriers for holes by photoemission on MoS₂ and WS₂ of one or more layers. A change of insulator was 1.31 eV off (root mean square), where 0.5 was allowed and predicting no change gives 1.28. The values were 1.0 eV off, and the worst, one each of TiO₂ and ZnO, 2.5 eV. Three changes of channel on silica were 0.95 eV off, against 0.57. Six conduction edges by internal photoemission were from 0.4 eV too low to 1.4 eV too high. These figures are from before hydrogen was tethered to the anions in the melt. The channel's gap, which the barrier for electrons subtracts, is unchecked, as are the density, the permittivity and the bonds.", "properties": {}}, "caveats": ["By our own rule, a cell is partly crystallised if its cations' strongest Bragg peak is over half a perfect crystal's. Glassy ones have 0.15 to 0.4 of it, and some lie between.", "The hybrid's gaps of these glasses can miss those of real films by about 2 eV either way. Silica's is 9.9 eV against a measured 8.9 (Afanas'ev and Stesmans, 2000)."], "quench_ps": 15.0, "partly_crystallised": false, "density_g_cm3": 4.987, "optical_permittivity_zz": 3.527, "gap_ev": {"r2scan": 3.018, "hse06": 4.131, "dielectric_dependent_pbe0": 5.201, "dielectric_dependent_pbe0_with_vibrations": 4.936}, "cations": {"Ga": {"anions_around": 4.476, "median_bond_angstrom": 1.88}, "Zr": {"anions_around": 6.6, "median_bond_angstrom": 2.147}}, "largest_force_left_ev_angstrom": 0.052, "structure_from_learned_potential": {"lattice_angstrom": [[11.522, 0.0, 0.0], [0.0, 11.522, 0.0], [0.0, 0.0, 11.522]], "sites_fractional": [["O", 0.5427, 0.5159, 0.1271], ["O", 0.3259, 0.0574, 0.1226], ["O", 0.354, 0.4878, 0.5341], ["O", 0.5739, 0.8775, 0.8246], ["O", 0.0243, 0.4924, 0.5501], ["Ga", 0.42, 0.8623, 0.3584], ["Ga", 0.8006, 0.723, 0.056], ["O", 0.9295, 0.4104, 0.2993], ["O", 0.7361, 0.9609, 0.2936], ["O", 0.3832, 0.7646, 0.7342], ["O", 0.1415, 0.0903, 0.9709], ["O", 0.4662, 0.0487, 0.7234], ["Ga", 0.4668, 0.751, 0.5975], ["O", 0.9794, 0.4816, 0.8237], ["Ga", 0.6533, 0.2622, 0.9903], ["O", 0.4127, 0.9264, 0.961], ["Ga", 0.6099, 0.5412, 0.9808], ["O", 0.3828, 0.6274, 0.2826], ["O", 0.1493, 0.7031, 0.6374], ["Ga", 0.6656, 0.1345, 0.2293], ["Ga", 0.4652, 0.0705, 0.0355], ["Zr", 0.8479, 0.241, 0.7533], ["Ga", 0.6483, 0.9046, 0.4527], ["Ga", 0.0315, 0.4109, 0.1844], ["Ga", 0.1978, 0.7401, 0.4931], ["O", 0.1883, 0.46, 0.6891], ["O", 0.1791, 0.4328, 0.2485], ["O", 0.8224, 0.1649, 0.2076], ["Ga", 0.6587, 0.5454, 0.5589], ["O", 0.2124, 0.3182, 0.4537], ["Zr", 0.1265, 0.0723, 0.8044], ["O", 0.0153, 0.9392, 0.8649], ["O", 0.0875, 0.8454, 0.4414], ["Ga", 0.2281, 0.5856, 0.2551], ["O", 0.7007, 0.6204, 0.6924], ["Ga", 0.8993, 0.1829, 0.0638], ["Zr", 0.1172, 0.6611, 0.0257], ["O", 0.1935, 0.0646, 0.4533], ["O", 0.7085, 0.0254, 0.548], ["O", 0.5679, 0.0251, 0.1588], ["Ga", 0.7932, 0.1398, 0.4753], ["Ga", 0.4066, 0.9194, 0.7955], ["Ga", 0.9327, 0.505, 0.4228], ["Ga", 0.8857, 0.0139, 0.2478], ["O", 0.6831, 0.8371, 0.0432], ["Ga", 0.4974, 0.3754, 0.1933], ["O", 0.4981, 0.9894, 0.425], ["O", 0.6099, 0.2699, 0.1449], ["O", 0.5337, 0.6316, 0.5052], ["O", 0.0067, 0.2281, 0.8217], ["Ga", 0.5425, 0.814, 0.9672], ["O", 0.7758, 0.4083, 0.761], ["Ga", 0.0373, 0.3766, 0.9291], ["Ga", 0.909, 0.9545, 0.7516], ["Ga", 0.4302, 0.6393, 0.1173], ["O", 0.1739, 0.1859, 0.2265], ["O", 0.7679, 0.7846, 0.4803], ["O", 0.1961, 0.3425, 0.9204], ["O", 0.3654, 0.173, 0.932], ["O", 0.3512, 0.7891, 0.4873], ["Ga", 0.1857, 0.4652, 0.5212], ["Ga", 0.2485, 0.3391, 0.7713], ["O", 0.2769, 0.6063, 0.0837], ["Ga", 0.0487, 0.9986, 0.4894], ["O", 0.2409, 0.9316, 0.7762], ["O", 0.5047, 0.6578, 0.9601], ["O", 0.8075, 0.2591, 0.9571], ["O", 0.4189, 0.2124, 0.5499], ["O", 0.6268, 0.2132, 0.7397], ["O", 0.4108, 0.3332, 0.7502], ["Ga", 0.7973, 0.7368, 0.6323], ["O", 0.8021, 0.0725, 0.7795], ["O", 0.1917, 0.5989, 0.4188], ["O", 0.0257, 0.2853, 0.0717], ["Ga", 0.0204, 0.9126, 0.033], ["Ga", 0.8301, 0.5553, 0.8025], ["O", 0.5695, 0.8061, 0.3344], ["O", 0.6526, 0.1839, 0.3843], ["Ga", 0.4728, 0.1844, 0.8094], ["O", 0.923, 0.0603, 0.4068], ["O", 0.5857, 0.4132, 0.6061], ["O", 0.1477, 0.665, 0.8536], ["O", 0.4708, 0.4009, 0.3485], ["O", 0.5912, 0.396, 0.9138], ["Ga", 0.2206, 0.7708, 0.7619], ["Ga", 0.262, 0.0648, 0.2899], ["O", 0.0357, 0.5043, 0.0512], ["Ga", 0.7793, 0.6814, 0.3575], ["Ga", 0.4998, 0.1462, 0.4273], ["Ga", 0.636, 0.8688, 0.1978], ["Ga", 0.4372, 0.5456, 0.4068], ["O", 0.7877, 0.8637, 0.7216], ["O", 0.8498, 0.2369, 0.5833], ["O", 0.9521, 0.7574, 0.0261], ["Ga", 0.2551, 0.1862, 0.5368], ["Ga", 0.2725, 0.3052, 0.2961], ["O", 0.5811, 0.8576, 0.5996], ["O", 0.7595, 0.5985, 0.9515], ["Ga", 0.0622, 0.5717, 0.7075], ["O", 0.2898, 0.9046, 0.2753], ["O", 0.3738, 0.1745, 0.333], ["O", 0.9157, 0.0267, 0.0708], ["O", 0.0221, 0.0113, 0.648], ["O", 0.4517, 0.8012, 0.1292], ["Ga", 0.4353, 0.365, 0.5891], ["Zr", 0.2343, 0.2122, 0.0515], ["O", 0.3553, 0.3184, 0.1475], ["O", 0.9377, 0.6595, 0.3628], ["O", 0.579, 0.1315, 0.9382], ["Ga", 0.3107, 0.8918, 0.1031], ["O", 0.2153, 0.1948, 0.6935], ["O", 0.7668, 0.5405, 0.4436], ["Ga", 0.0289, 0.7757, 0.3058], ["Ga", 0.6221, 0.3708, 0.7554], ["Zr", 0.6469, 0.9945, 0.7161], ["O", 0.1161, 0.6877, 0.2099], ["O", 0.1713, 0.8448, 0.0394], ["O", 0.7434, 0.7135, 0.2085], ["O", 0.9185, 0.6579, 0.7082], ["O", 0.9955, 0.9016, 0.2207]]}, "structure_after_r2scan": {"lattice_angstrom": [[11.458, -0.013, 0.053], [-0.013, 11.474, -0.135], [0.053, -0.135, 11.532]], "sites_fractional": [["O", 0.5421, 0.5202, 0.1255], ["O", 0.3239, 0.0581, 0.1151], ["O", 0.3526, 0.4865, 0.5416], ["O", 0.5836, 0.8839, 0.8254], ["O", 0.0235, 0.4982, 0.5503], ["Ga", 0.4206, 0.8544, 0.3533], ["Ga", 0.8084, 0.7248, 0.0552], ["O", 0.9344, 0.4054, 0.3046], ["O", 0.7444, 0.9509, 0.3002], ["O", 0.3907, 0.7582, 0.7353], ["O", 0.1214, 0.0776, 0.9907], ["O", 0.4653, 0.0432, 0.7199], ["Ga", 0.4689, 0.75, 0.5942], ["O", 0.9756, 0.4798, 0.8257], ["Ga", 0.646, 0.2662, 0.9881], ["O", 0.4216, 0.9253, 0.9636], ["Ga", 0.6122, 0.5446, 0.9801], ["O", 0.3839, 0.6405, 0.2838], ["O", 0.1538, 0.6991, 0.6388], ["Ga", 0.6704, 0.1529, 0.2322], ["Ga", 0.4719, 0.0612, 0.0552], ["Zr", 0.8584, 0.2427, 0.7589], ["Ga", 0.651, 0.9024, 0.4514], ["Ga", 0.0333, 0.4102, 0.187], ["Ga", 0.1977, 0.7378, 0.4942], ["O", 0.1833, 0.4549, 0.6917], ["O", 0.1867, 0.4315, 0.2368], ["O", 0.8286, 0.1676, 0.215], ["Ga", 0.6556, 0.5396, 0.5572], ["O", 0.2102, 0.3199, 0.4488], ["Zr", 0.1451, 0.0706, 0.8119], ["O", 0.0223, 0.9377, 0.8595], ["O", 0.0865, 0.8425, 0.4464], ["Ga", 0.2307, 0.5865, 0.2507], ["O", 0.7001, 0.6176, 0.6899], ["Ga", 0.8977, 0.1772, 0.0649], ["Zr", 0.1173, 0.6637, 0.0273], ["O", 0.1947, 0.0649, 0.4479], ["O", 0.7069, 0.0297, 0.5451], ["O", 0.5841, 0.031, 0.1626], ["Ga", 0.7956, 0.1433, 0.478], ["Ga", 0.4142, 0.9149, 0.7969], ["Ga", 0.9325, 0.5078, 0.4235], ["Ga", 0.8881, 0.0135, 0.251], ["O", 0.6901, 0.8391, 0.0448], ["Ga", 0.4899, 0.3786, 0.1793], ["O", 0.4995, 0.9851, 0.4204], ["O", 0.6177, 0.2823, 0.1476], ["O", 0.5314, 0.6248, 0.5024], ["O", 0.014, 0.2304, 0.8306], ["Ga", 0.5532, 0.8161, 0.9642], ["O", 0.7734, 0.404, 0.7641], ["Ga", 0.0355, 0.3832, 0.9354], ["Ga", 0.9176, 0.9572, 0.7472], ["Ga", 0.4328, 0.646, 0.1183], ["O", 0.176, 0.189, 0.2266], ["O", 0.7691, 0.7806, 0.4808], ["O", 0.1944, 0.3533, 0.9288], ["O", 0.3013, 0.1529, 0.8835], ["O", 0.3519, 0.7891, 0.4873], ["Ga", 0.1833, 0.4634, 0.5247], ["Ga", 0.2388, 0.3343, 0.7767], ["O", 0.2807, 0.6092, 0.0822], ["Ga", 0.0514, 0.9993, 0.4903], ["O", 0.2476, 0.9232, 0.7831], ["O", 0.5083, 0.6622, 0.9599], ["O", 0.8004, 0.2473, 0.9591], ["O", 0.4142, 0.213, 0.5476], ["O", 0.6199, 0.2028, 0.7529], ["O", 0.4052, 0.3318, 0.7554], ["Ga", 0.7979, 0.7348, 0.6321], ["O", 0.808, 0.0756, 0.7768], ["O", 0.2033, 0.5934, 0.4184], ["O", 0.0219, 0.2848, 0.0731], ["Ga", 0.0302, 0.927, 0.026], ["Ga", 0.8279, 0.5538, 0.8003], ["O", 0.5738, 0.8001, 0.3339], ["O", 0.6521, 0.1889, 0.389], ["Ga", 0.4489, 0.1788, 0.8069], ["O", 0.9253, 0.0623, 0.4114], ["O", 0.585, 0.4056, 0.6073], ["O", 0.1488, 0.6587, 0.8536], ["O", 0.432, 0.4057, 0.3281], ["O", 0.5904, 0.3994, 0.9131], ["Ga", 0.2269, 0.7631, 0.7649], ["Ga", 0.2608, 0.0664, 0.2885], ["O", 0.0308, 0.5076, 0.0576], ["Ga", 0.7781, 0.6787, 0.3551], ["Ga", 0.4982, 0.1416, 0.4271], ["Ga", 0.6444, 0.8656, 0.2013], ["Ga", 0.4197, 0.5494, 0.4085], ["O", 0.7931, 0.8695, 0.7126], ["O", 0.8524, 0.239, 0.5888], ["O", 0.959, 0.7636, 0.0284], ["Ga", 0.2483, 0.1904, 0.5326], ["Ga", 0.2824, 0.3093, 0.2939], ["O", 0.5826, 0.8578, 0.5979], ["O", 0.7619, 0.601, 0.9502], ["Ga", 0.0628, 0.572, 0.7135], ["O", 0.2921, 0.9064, 0.272], ["O", 0.3799, 0.1728, 0.3249], ["O", 0.9038, 0.0189, 0.0725], ["O", 0.0347, 0.0143, 0.6494], ["O", 0.4572, 0.8077, 0.1341], ["Ga", 0.4306, 0.3647, 0.5975], ["Zr", 0.2223, 0.2109, 0.0493], ["O", 0.3602, 0.3036, 0.1252], ["O", 0.9382, 0.6591, 0.3579], ["O", 0.5284, 0.1626, 0.9519], ["Ga", 0.3122, 0.8898, 0.1027], ["O", 0.2038, 0.1983, 0.685], ["O", 0.7651, 0.5372, 0.4406], ["Ga", 0.0289, 0.7806, 0.3056], ["Ga", 0.6204, 0.3612, 0.7554], ["Zr", 0.6511, 0.0001, 0.7118], ["O", 0.1198, 0.6909, 0.2119], ["O", 0.1765, 0.8423, 0.0355], ["O", 0.7476, 0.7087, 0.2049], ["O", 0.918, 0.6579, 0.7116], ["O", 0.0101, 0.9129, 0.2273]]}, "run_times": ["r²SCAN and HSE06 on the channel in our DFT code, 2 runs (3 to 12 atoms): 22 to 28 s each on 16 vCPUs (AMD EPYC, Intel Xeon).", "melt, quench and vibrations of the glass with PET-MAD, 6 runs (120 atoms): 2,066 to 2,532 s each on 4 vCPUs (AMD EPYC).", "r²SCAN relaxation of the glass in our DFT code, 6 runs (120 atoms): 149 to 357 s each on 16 vCPUs (AMD EPYC, Intel Xeon).", "levels of the glass in our DFT code, once with HSE06 and twice with dielectric-dependent PBE0, 6 runs (120 atoms): 392 to 522 s each on 16 vCPUs (AMD EPYC).", "melt and quench of the film with PET-MAD, 16 runs (142 atoms): 2,165 to 2,818 s each on 4 vCPUs (AMD EPYC).", "relaxation of the sheet on the film with PET-MAD and D3, 16 runs (178 atoms): 409 to 990 s each on 4 vCPUs (AMD EPYC).", "r²SCAN+rVV10 relaxation of the stack in our DFT code, 16 runs (178 atoms): 64 to 151 s each on 16 vCPUs (AMD EPYC, Intel Xeon)."]}